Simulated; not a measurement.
{"formula": "Tc(HF2)F4", "space_group": "P-1", "property": "magnetic ordering temperature, exchange couplings and magnons", "method": {"name": "r²SCAN+rVV10 fit to collinear orders' energies, with a classical Monte Carlo", "program": "The DFT code and UppASD 6.0.2", "known_error": "On insulators in our tests, it came within a quarter of the measured ordering temperature for 8 of 17, and was mostly too high."}, "notes": ["These values belong to the calculated collinear order, which may well not be the real one, and another order would have others.", "The couplings are from the energies of collinear orders, with the relaxed crystal held. 20 runs were made, in cells of up to 32 atoms. The k-meshes have 60 to 108 points.", "The model leaves out anisotropy, which can hold a collinear order against a small gain.", "The Curie–Weiss temperature is much rougher than an ordering temperature, and can have the wrong sign where couplings compete.", "A coupling's neighbours are the number of such pairs that an atom of its first site has, on average.", "With the same couplings, quantum spins S would have mean-field and Curie–Weiss temperatures (S + 1)/S times as large as these classical ones.", "The remaining notes are on the crystal's structure and ground state.", "Without a U, the gap in r²SCAN+rVV10 of a compound with moments on an open d shell can be several times too narrow.", "r²SCAN+rVV10 can choose the wrong magnetic order, or give one to a crystal that really has none."], "caution": "Some of these results are doubtful; see the notes after them.", "values": {"curie_temperature_K": null, "mean_field_temperature_K": null, "curie_weiss_temperature_K": 6.6, "model_keeps_the_order": false, "magnon_bandwidth_meV": null, "mean_spins_with_what_they_induce_μB": {"Tc": 2.0}, "chief_couplings": [{"pair": "Tc–Tc", "distance_Å": 4.9, "neighbours": 2, "J_meV": 0.58}, {"pair": "Tc–Tc", "distance_Å": 4.93, "neighbours": 2, "J_meV": 0.38}, {"pair": "Tc–Tc", "distance_Å": 4.95, "neighbours": 2, "J_meV": -0.08}, {"pair": "Tc–Tc", "distance_Å": 5.05, "neighbours": 2, "J_meV": 0.41}, {"pair": "Tc–Tc", "distance_Å": 5.43, "neighbours": 2, "J_meV": -0.19}, {"pair": "Tc–Tc", "distance_Å": 5.53, "neighbours": 2, "J_meV": -0.25}, {"pair": "Tc–Tc", "distance_Å": 6.97, "neighbours": 2, "J_meV": 0.01}]}, "structure": {"cell": {"a": 4.945, "b": 4.903, "c": 5.052, "alpha": 91.2, "beta": 112.77, "gamma": 119.92}, "sites": [["Tc", "1a", 0, 0, 0], ["H", "1f", 0.5, 0, 0.5], ["F", "2i", 0.1206, 0.376, 0.2286], ["F", "2i", 0.1967, 0.2345, 0.774], ["F", "2i", 0.4536, 0.0658, 0.2782]], "relaxed_in": "r²SCAN+rVV10", "starting_structure": "a calculated one from the Alexandria database"}, "ground_state": {"method": "r²SCAN+rVV10", "program": "dft", "energy_above_hull_meV_per_atom": 0, "magnetic_order": "ferromagnetic", "kind_of_order_is_decided_in_this_method": false}, "notes_on_the_results": {"notes": ["They are fitted to E = −Σ J e·e over pairs of unit vectors, so a positive J favours parallel spins. There are 7 couplings, out to 7.0 Å, which take in those of longer bonds. The fit misses the energies by 0.00 meV per spin, where those energies span 2.5 meV per spin. One of the orders lies 0.29 meV per spin below the calculated order.", "All of one atom's couplings add up to: Tc +1.71 meV.", "Cooled in UppASD, the model ends in a spiral with a period of about 12 Å, 0.39 meV per spin below this order. That gain is 31.2% of the cooled state's energy. In that state the Tc–Tc pairs at 4.93 Å that are parallel in this order have a mean cosine of +0.22, and the Tc–Tc pairs at 5.53 Å that are parallel in this order have a mean cosine of −0.83.", "In a classical Monte Carlo (UppASD) the cooled state orders at 5.8 K, against 9.5 K in mean field. Since that state isn't the collinear order that was calculated, neither of its temperatures is given as a value.", "The remaining notes are on the crystal's structure and ground state.", "The magnetic order is undecided, since the lowest states are too close to rank with confidence.", "The gap depends on the order: in r²SCAN+rVV10 and on the same k-points, another state, with opposed spins and no net moment, has a gap that is 0.14 eV wider."]}, "run_times": {"this_property": ["r²SCAN+rVV10 single point, 20 runs (spin-polarised): from 4 s (16 atoms, 108 k-points) to 31 s (32 atoms, 60 k-points) on 16 vCPUs, summing to 5.1 min.", "UppASD, classical Heisenberg Monte Carlo temperature scan with the model's ground state (1 spin and 7 couplings per cell, supercells of some thousands of spins): 22 s on 16 vCPUs (AMD EPYC).", "Together these used 87 vCPU-minutes."]}}